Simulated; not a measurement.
{"formula": "AgTaF6", "space_group": "R-3", "property": "Seebeck coefficient against doping and temperature", "of": {"carriers": "electrons"}, "method": {"name": "Boltzmann equation at a constant relaxation time, on HSE06's bands with spin–orbit coupling, as our own script fitted them to its levels and r²SCAN's", "program": "The DFT code and BoltzTraP2 26.3.1", "known_error": "In our only tests with gaps over 1 eV in r²SCAN, on three oxides and TiCoSb, whose gaps reach 2.2 eV, it fell short of all 14 measured coefficients, typically by a third."}, "notes": ["BoltzTraP2 interpolated the bands from 59 k-points that symmetry leaves distinct, and misses further points near the edges by about 1 meV.", "Each mass is that of one parabolic band with as many electrons and the same conductivity or Seebeck coefficient.", "The values without an axis are for grains of all orientations side by side.", "While one sign of carrier conducts, the coefficient depends on how the relaxation time changes with energy, and not on its length. The second set of values has scattering in proportion to the density of states, which in doped crystals missed measurements by more, nearly always falling short, and sometimes had the wrong sign.", "Doping only moves the Fermi level in the static crystal's bands, which is crude at 10²¹ per cm³. Phonon drag and polarons are left out, and whether the crystal can be so doped or so heated isn't calculated.", "The remaining notes are on the crystal's structure and ground state.", "r²SCAN puts Cu's and Ag's filled d levels too high, so such a compound's gap is typically 1 to 2 eV too narrow, and can close.", "With spin–orbit coupling a gap in r²SCAN is usually too narrow, so it needn't be nearer the real one than the gap without."], "caution": "Some of these results are doubtful; see the notes after them.", "structure": {"cell": {"a": 5.273, "c": 16.139}, "sites": [["Ag", "3a", 0, 0, 0], ["Ta", "3b", 0, 0, 0.5], ["F", "18f", 0.0003, 0.2944, 0.5689]], "relaxed_in": "r²SCAN", "starting_structure": "a calculated one from the Alexandria database"}, "values": {"net_doping_per_cm3": [1e+18, 1e+19, 1e+20, 1e+21], "seebeck_coefficient_microvolt_per_K": {"300 K": [-758, -560, -362, -172], "600 K": [-822, -623, -425, -226], "900 K": [-847, -649, -450, -250]}, "seebeck_coefficient_with_scattering_by_density_of_states_microvolt_per_K": {"300 K": [-694, -495, -298, -112], "600 K": [-781, -583, -385, -188], "900 K": [-826, -628, -430, -233]}, "seebeck_coefficient_by_axis_microvolt_per_K": {"a": {"300 K": [-766, -568, -370, -181], "600 K": [-828, -630, -431, -233], "900 K": [-851, -653, -454, -254]}, "c": {"300 K": [-742, -544, -346, -153], "600 K": [-807, -608, -410, -211], "900 K": [-836, -638, -439, -240]}}, "conductivity_over_relaxation_time_1e18_per_ohm_m_s": {"300 K": [0.0041, 0.041, 0.4, 3.5], "600 K": [0.0021, 0.021, 0.2, 1.9], "900 K": [0.0013, 0.013, 0.13, 1.2]}, "conductivity_over_relaxation_time_by_axis_1e18_per_ohm_m_s": {"a": {"300 K": [0.004, 0.04, 0.39, 3.5], "600 K": [0.0021, 0.021, 0.21, 2.0], "900 K": [0.0014, 0.014, 0.14, 1.3]}, "c": {"300 K": [0.0042, 0.042, 0.41, 3.4], "600 K": [0.0019, 0.019, 0.18, 1.7], "900 K": [0.0011, 0.011, 0.11, 1.0]}}, "fermi_level_above_the_conduction_band_bottom_eV": {"300 K": [-0.17, -0.11, -0.05, 0.01], "600 K": [-0.41, -0.29, -0.17, -0.05], "900 K": [-0.67, -0.49, -0.31, -0.13]}, "conductivity_mass_in_electron_masses": {"300 K": [6.9, 6.9, 7.0, 8.2], "600 K": [14, 14, 14, 15], "900 K": [22, 22, 22, 23]}, "seebeck_mass_in_electron_masses": {"300 K": [7.8, 7.8, 7.7, 7.5], "600 K": [6.3, 6.3, 6.3, 6.0], "900 K": [5.1, 5.1, 5.1, 4.9]}, "highest_power_factor_over_relaxation_time_1e10_W_per_m_K2_s": {"300 K": 10, "600 K": 9.6, "900 K": 7.5}, "doping_at_that_power_factor_per_cm3": {"300 K": 9e+20, "600 K": 1e+21, "900 K": 1e+21}, "seebeck_coefficient_at_that_power_factor_microvolt_per_K": {"300 K": -184, "600 K": -226, "900 K": -250}, "gap_of_these_bands_eV": 5.26}, "ground_state": {"method": "r²SCAN", "program": "dft", "energy_above_hull_meV_per_atom": 6, "magnetic_order": "none"}, "notes_on_the_results": {"notes": ["The electrons are so heavy that they may hop rather than move in bands, which the calculation assumes.", "The bands are r²SCAN's, corrected by a fit to HSE06's own levels at 46 k-points. Near the edges the fit misses a point that is left out of it by about 1 meV, on average.", "The bands have a gap of 5.26 eV, against a gap of 3.72 eV in r²SCAN with spin–orbit coupling.", "Within 0.3 eV of their bottom, the conduction bands have minima at the zone-boundary point k = (0, 0.5, 1) (3 valleys), at Γ (one valley, 0.07 eV higher) and at a point near k = (0.23, 0.33, 0) (2 valleys, 0.17 eV higher). Here k is in the reciprocal axes of the conventional cell. Valleys with a barrier of under 15 meV between them count as one.", "The highest power factor is sought among the dopings of 10¹⁷ to 10²¹ per cm³ that give the coefficient the carriers' own sign, and leave the Fermi level within 0.5 eV of the gap. At 600 and 900 K it is still rising at one of those limits.", "The remaining notes are on the crystal's structure and ground state.", "The crystal lies 6 meV per atom above another structure of this formula, a measured one (COD 1509333) in space group P4_2/mcm."]}, "run_times": {"this_property": ["r²SCAN+SOC single point with band energies, 2 runs (8 atoms, 81 k-points): 8 s (bands at 56 k-points) and 9 s (bands at 43 k-points) on 16 vCPUs (Intel Xeon).", "r²SCAN+SOC single point with band energies (8 atoms, 81 k-points, bands at 10 k-points): 10 s on 4 vCPUs (Intel Xeon).", "Gaussian-process model of a hybrid's correction to the bands, 3 runs: 1 to 2 s each on 4 vCPUs (AMD EPYC), summing to 4 s.", "HSE06+SOC single point with band energies, 2 runs (8 atoms, 50 k-points, light settings): 65 s (bands at 16 k-points) and 95 s (bands at 20 k-points) on 16 vCPUs (Intel Xeon).", "BoltzTraP2, band interpolation and Boltzmann transport (8 atoms, 9 bands, 59 irreducible k-points): 6 s on 4 vCPUs (AMD EPYC).", "BoltzTraP2, band interpolation and search for valleys (8 atoms, 9 bands, 59 irreducible k-points): 3 s on 4 vCPUs (AMD EPYC).", "Together these used 49 vCPU-minutes."]}}